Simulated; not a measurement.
{"formula": "Y3MgN", "space_group": "Pmmm", "property": "relaxed structure and formation energy", "method": {"name": "r²SCAN", "program": "dft", "known_error": "On compounds other than oxides and halides in our tests, it missed measured formation enthalpies by 0.06 eV per atom and volumes by 1.6% on average. Its competing phases and elements may have used any of our builds. Put on one zero, their energies agreed within 0.13 meV per atom in nine of ten, but about one magnetic run in fifty ended in another state."}, "notes": ["A learned potential took the relaxation's first steps, and DFT finished it. No distortion of lower symmetry was looked for, except any that an order of spins or orbitals brings, so the crystal may be unstable against one.", "The hull is built from a list of measured and predicted phases of these elements, in the same method. Most of those were relaxed by a learned potential and then loosely by DFT, which in a few left the potential's cell as it was.", "In our tests the cohesive energies of 22 transition metals missed by 0.4 eV per atom on average, and a compound carries its elements' errors in proportion.", "The states at the Fermi level are averaged over about 0.1 eV.", "A label such as Y1 counts that element's sites, in the structure's order.", "The formation energy is relative to hcp Y (ferromagnetic in r²SCAN, unlike the real metal; the moments lower that metal by about 40 meV per Y atom), hcp Mg and N₂ molecules."], "caution": "Some of these results are doubtful; see the notes after them.", "structure": {"cell": {"a": 3.523, "b": 4.811, "c": 6.997}, "sites": [["Y", "1a", 0, 0, 0], ["Y", "2t", 0.5, 0.5, 0.238], ["Mg", "1c", 0, 0, 0.5], ["N", "1e", 0, 0.5, 0]], "relaxed_in": "r²SCAN", "before_relaxation": {"source": "a calculated one from the Alexandria database", "space_group": "Pmmm", "cell": {"a": 3.522, "b": 4.835, "c": 6.982}, "sites": [["Y", "1a", 0, 0, 0], ["Y", "2t", 0.5, 0.5, 0.2395], ["Mg", "1c", 0, 0, 0.5], ["N", "1e", 0, 0.5, 0]]}}, "values": {"formation_energy_eV_per_atom": -0.756, "energy_above_hull_meV_per_atom": 72, "cohesive_energy_eV_per_atom": 4.53, "band_gap_eV": 0.0, "states_at_fermi_level_per_eV_per_atom": 0.61, "unenhanced_sommerfeld_coefficient_mJ_per_K2_per_mol_of_atoms": 1.43, "density_g_per_cm3": 4.27, "volume_Å3_per_atom": 23.72, "magnetic_order": "none", "dimensions_of_bonding": 3, "is_polar": false, "nearest_neighbours_Å": {"Y–N": 2.41, "Y–Mg": 3.5}, "neighbours": {"Y1": "2 N at 2.41 Å (180° apart), 10 Y (8 at 3.42 and 2 at 3.52 Å) and 2 Mg at 3.50 Å", "Y2": "2 N at 2.42 Å (93° apart), 8 Y at 3.33 to 3.67 Å and 4 Mg at 3.50 Å", "Mg": "10 Y at 3.50 Å and 2 Mg at 3.52 Å [cuboctahedron]", "N": "6 Y (2 at 2.41 and 4 at 2.42 Å) [NY₆ octahedron, angles 87 to 93°]"}, "lowest_mixture_of_other_formulas": [{"formula": "YMg", "space_group": "Pm-3m", "share_of_atoms": 0.4, "formation_energy_eV_per_atom": -0.112, "structure_is_from": "the Materials Project"}, {"formula": "YN", "space_group": "Fm-3m", "share_of_atoms": 0.4, "formation_energy_eV_per_atom": -1.959, "structure_is_from": "the Materials Project"}, {"formula": "Y", "share_of_atoms": 0.2}], "energy_above_that_mixture_meV_per_atom": 72}, "notes_on_the_results": {"notes": ["Another structure of this formula, one from Alexandria in space group Pm-3m, lies 70 meV per atom below the crystal. That structure has a formation energy of −0.827 eV per atom and 23.3 Å³ per atom, and is listed with 5 atoms in its primitive cell. On its own mesh of k-points, that structure's gap is zero in r²SCAN.", "No lower state came from starting with parallel or opposed spins. The first, coarse run had moments, which died in the relaxation."]}, "run_times": {"relaxation_and_ground_state": ["The learned potential PET-MAD, first guess at the structure, which DFT may not use (5 atoms): 11 s on 4 vCPUs (Intel Xeon).", "r²SCAN single point, 12 runs: from 7 s (5 atoms, 280 k-points, light settings) to 25 s (5 atoms, 280 k-points, spin-polarised, light settings) on 4 vCPUs (AMD EPYC), summing to 2.8 min.", "r²SCAN single point, 2 runs (10 atoms, 144 k-points, spin-polarised, light settings): 7 to 9 s each on 16 vCPUs (AMD EPYC).", "r²SCAN relaxation, 2 runs (5 atoms): 8 s (700 k-points, 3 steps) and 12 s (320 k-points, spin-polarised, 4 steps) on 16 vCPUs (AMD EPYC).", "r²SCAN single point with band energies (5 atoms, 378 k-points, bands at 308 k-points): 17 s on 4 vCPUs (AMD EPYC).", "Together these used 22 vCPU-minutes."]}}